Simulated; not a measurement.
{"formula": "Ag4SnF10", "space_group": "I4/m", "property": "plasma frequency and Fermi velocity", "method": {"name": "r²SCAN", "program": "The DFT code and BoltzTraP2 26.3.1", "known_error": "In our tests on 28 metals, its plasma frequencies missed the measured ones by 13% in the median and were mostly too high, most of all in the magnets Fe and FeSn, at 1.7 and 2.6 times the measured."}, "notes": ["BoltzTraP2 interpolated the bands from 395 irreducible k-points. The sums over the Fermi surface are at 300 K, without spin–orbit coupling. The plasma frequency is Drude's, unscreened. All electrons are taken to have one mean free path λ, which isn't calculated. Correlations that make electrons heavier are left out.", "These are the figures of the magnetic order that is given, and can change much with that order.", "The remaining notes are on the crystal's structure and ground state.", "Without a U, r²SCAN can turn an insulating oxide or halide with moments into a metal.", "r²SCAN can give a metal moments that are too large, or that the real one lacks, and can choose the wrong order."], "caution": "Some of these results are doubtful; see the notes after them.", "values": {"plasma_frequency_eV": 0.49, "rms_fermi_velocity_1e5_m_per_s": 0.54, "resistivity_times_mean_free_path_1e-16_ohm_m2": 128, "lowest_plasma_frequency_eV": 0.19, "highest_plasma_frequency_eV": 0.81, "resistivity_times_mean_free_path_along_best_axis_1e-16_ohm_m2": 51.4, "resistivity_times_mean_free_path_along_worst_axis_1e-16_ohm_m2": 512, "spin_polarisation_of_current_percent": -100}, "structure": {"cell": {"a": 8.589, "c": 5.395}, "sites": [["Ag", "8h", 0.1978, 0.4134, 0], ["Sn", "2a", 0, 0, 0], ["F", "4d", 0, 0.5, 0.25], ["F", "16i", 0.1147, 0.1645, 0.2258]], "relaxed_in": "r²SCAN", "starting_structure": "a calculated one from the Alexandria database"}, "ground_state": {"method": "r²SCAN", "program": "dft", "energy_above_hull_meV_per_atom": 69, "magnetic_order": "ferromagnetic", "kind_of_order_is_decided_in_this_method": false}, "notes_on_the_results": {"notes": ["The plasma frequency is 0.19 eV in the ab plane and 0.81 along c, with a root mean square of 0.49.", "The resistivity times λ is 512 × 10⁻¹⁶ Ω m² in the ab plane and 51.4 along c, with a harmonic mean of 128.", "The mean plasma frequency is 0.00 eV for the majority spin and 0.49 eV for the minority spin, which add in squares. In these sums the two spins have 0.00 and 0.43 states per eV and atom. With one relaxation time, the current's spin polarisation is 100%, in favour of the minority spin.", "A plasma frequency under 0.2 eV may be mostly the k-mesh's noise.", "The remaining notes are on the crystal's structure and ground state.", "The magnetic order is undecided, since the lowest states are too close to rank with confidence.", "The ground state's Fermi level lies about 0.2 eV below a gap of about 1.6 eV, with 2 holes between them for every 15 atoms."]}, "run_times": {"this_property": ["r²SCAN single point with band energies, 5 runs (15 atoms, 500 k-points, spin-polarised): from 18 s (bands at 56 k-points) to 46 s (bands at 320 k-points) on 16 vCPUs (AMD EPYC), summing to 2.5 min.", "BoltzTraP2, band interpolation and Boltzmann transport, 3 runs (15 atoms, 4 bands): from 3 s (56 irreducible k-points) to 4 s (395 irreducible k-points) on 4 vCPUs (AMD EPYC), summing to 10 s.", "Together these used 41 vCPU-minutes."]}}